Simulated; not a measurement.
{"formula": "BaSrSeS", "space_group": "R3m", "property": "band gap under pressure", "method": {"name": "r²SCAN+rVV10, from cells of slightly less and more volume with the shape and atoms relaxed, at 0 K", "program": "dft", "known_error": "In our tests of r²SCAN on nine mostly stiff crystals without moments, the gap's dE/d ln V was on average 1.0 eV from the measured one and its dE/dP 7 meV per GPa, though a soft crystal's error per GPa can be many times that."}, "notes": ["The remaining notes are on the crystal's structure and ground state.", "The gap in r²SCAN+rVV10 is typically 20 to 30% too narrow, by our tests."], "values": {"gap_slope_with_pressure_meV_per_GPa": -41.0, "gap_slope_with_log_volume_eV": 1.91, "least_direct_gap_slope_with_log_volume_eV": 1.96, "hydrostatic_bulk_modulus_GPa": 46.5}, "structure": {"cell": {"a": 4.46, "c": 21.925}, "sites": [["Ba", "3a", 0, 0, 0], ["Sr", "3a", 0, 0, 0.4946], ["Se", "3a", 0, 0, 0.2424], ["S", "3a", 0, 0, 0.7516]], "relaxed_in": "r²SCAN+rVV10", "starting_structure": "a calculated one from the Alexandria database"}, "ground_state": {"method": "r²SCAN+rVV10", "program": "dft", "energy_above_hull_meV_per_atom": 29, "band_gap_eV": 2.45, "magnetic_order": "none"}, "notes_on_the_results": {"notes": ["With 2% less and more volume (steps of 0.02 in ln V), and the shape and atoms relaxed, the pressure changes by +0.97 and −0.89 GPa, which is a bulk modulus of 46.5 GPa. Each 1% of volume changes a by 0.34% and c by 0.31%.", "The r²SCAN+rVV10 gap changes by −39 meV when squeezed and by +37 meV when stretched, so dE/d ln V is 1.91 eV and dE/dP is −41.0 meV per GPa.", "The least direct gap changes by −41 meV when squeezed and by +38 meV when stretched, so its dE/d ln V is 1.96 eV and its dE/dP is −42.1 meV per GPa."]}, "run_times": {"this_property": ["r²SCAN+rVV10 relaxation in a fixed cell, 5 runs (4 atoms, 338 k-points): from 13 s (1 step) to 23 s (3 steps) on 4 vCPUs (AMD EPYC), summing to 90 s.", "r²SCAN+rVV10 single point with band energies, 3 runs (4 atoms, bands at 40 k-points): from 8 s (108 k-points) to 8 s (64 k-points) on 4 vCPUs (AMD EPYC), summing to 24 s.", "Together these used 7.6 vCPU-minutes."]}}